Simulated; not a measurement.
{"formula": "CaLaCu2O5", "space_group": "P4/mmm", "property": "magnetic moments under pressure", "method": {"name": "r²SCAN, from cells of slightly less and more volume with the shape and atoms relaxed, at 0 K", "program": "dft", "known_error": "In our tests of r²SCAN on three strongly magnetic metals, the net moment's fall with pressure was within 12% of the measured one in two of them, but three times too small in YFe₂, and in 29 crystals whose d ln m/d ln V was 1 or more, another meta-GGA found no magnetic order in half, and typically differed by a factor of two in the rest."}, "notes": ["The remaining notes are on the crystal's structure and ground state.", "Without a U, r²SCAN can turn an insulating oxide or halide with moments into a metal.", "r²SCAN can give a metal moments that are too large, or that the real one lacks, and can choose the wrong order."], "structure": {"cell": {"a": 3.827, "c": 7.058}, "sites": [["Ca", "1a", 0, 0, 0], ["La", "1b", 0, 0, 0.5], ["Cu", "2h", 0.5, 0.5, 0.2205], ["O", "1d", 0.5, 0.5, 0.5], ["O", "4i", 0, 0.5, 0.2196]], "relaxed_in": "r²SCAN", "starting_structure": "a calculated one from the Alexandria database"}, "values": {"log_moment_slope_with_log_volume": 0.88, "hydrostatic_bulk_modulus_GPa": 141}, "ground_state": {"method": "r²SCAN", "program": "dft", "energy_above_hull_meV_per_atom": 57, "magnetic_order": "antiferromagnetic"}, "notes_on_the_results": {"notes": ["With 2% less and more volume (steps of 0.02 in ln V), and the shape and atoms relaxed, in the same magnetic order, the pressure changes by +2.94 and −2.70 GPa, which is a bulk modulus of 141 GPa. Each 1% of volume changes a by 0.24% and c by 0.52%.", "The integral of the spin density's size, which is 0.20 μB per atom, changes by −1.83% when squeezed and by +1.70% when stretched, so d ln m/d ln V is 0.88."]}, "run_times": {"this_property": ["r²SCAN relaxation in a fixed cell, 5 runs (18 atoms, 512 k-points, spin-polarised): from 34 s (2 steps) to 62 s (4 steps) on 16 vCPUs (Intel Xeon), summing to 4.3 min."]}}